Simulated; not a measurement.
{"material": "amorphous SiO₂/largely crystalline HfO₂ with an oxide layer of 75% Y and 25% Li", "family": "dipole layers between amorphous silica and largely crystalline hafnia", "design": {"dopant": "Li", "codopant": "Y", "share": 75}, "added_cations_1e14_per_cm2": {"Li": 1.81, "Y": 5.44}, "method": "Learned potentials made this structure. NEP89 quenched the two films, and PET-MAD relaxed them, and then, with every mass set to 25 u, melted the middle of the stack at 5000 K, held it at 3200 K for 4.5 ps, cooled it to 1400 K in 9 ps and then to 100 K, and relaxed it. r²SCAN at 500 eV (PAW, Γ point, dipole correction) then relaxed it for up to 12 steps, towards 0.12 eV/Å. Atoms tagged 0 stayed where the potentials put them, and those tagged 2 moved as one body. The undoped stacks' and crystalline oxides' values were calculated beforehand in the DFT code, with the same PAW files. A threshold shift is the vacuum step of a blank, which is the same stack with a layer of HfO₂, less this stack's.", "check_against_measurements": "This method missed its check: for six elements, differences between mean shifts were 0.32 V off, where 0.25 was allowed and predicting no change gives 0.44. That supports a large change's direction, and not its size. The other quantities are unchecked. No measured shift was compared for Li. Measured with Y alone, in other stacks: −0.14 V for 0.1 nm of its oxide, and −0.22 V for 0.7 nm (Zheng et al., IEEE Transactions on Electron Devices, 2022).", "limits": "There is no silicon channel, gate metal or fixed charge, and the layer was put at the interface by hand. The potentials have no explicit long-range electrostatics. PET-MAD's energies favour large dipoles more than r²SCAN's do, so it probably exaggerates differences between layers. The slab's free faces can set its gap. The melt's height is fixed by an assumed volume for each oxide, which the added thickness mostly repeats.", "note": "This is one small glass. Its step scatters from glass to glass by 0.6 to 1.2 V, depending on the layer, so only the mean of many is a prediction. A state's shares are as the DFT code divides it among the atoms, and another division would give other shares.", "zero_of_the_shifts": "The blank only adds HfO₂ to HfO₂, which should shift nothing, yet its vacuum step lies 0.26 ± 0.05 V from that of the stack with no layer, for an unknown cause. So the zero of these shifts is unsure by about that much, and those from the blank were mostly more negative than the measured ones.", "threshold_shift_of_all_cells_V": {"mean": -0.529, "standard_error": 0.073, "cells": 128, "mean_from_the_stack_with_no_layer": -0.265}, "r2SCAN": {"vacuum_step_hafnia_less_silica_eV": 0.904, "slab_gap_eV": 3.218, "highest_filled_state_shares": {"Si": 0.0, "O": 0.95, "Hf": 0.05, "Y": 0.0, "Li": 0.0}, "lowest_empty_state_shares": {"Si": 0.21, "O": 0.69, "Hf": 0.0, "Y": 0.02, "Li": 0.08}, "threshold_shift_V": -3.046, "largest_force_left_eV_per_angstrom": 0.072, "dopants": {"Li": {"effective_coordination_number": 1.99, "oxygen_bond_angstrom": 1.892, "share_of_its_oxygens_on_Si": 1.0, "share_of_its_oxygens_on_Hf": 0.0}, "Y": {"effective_coordination_number": 5.2, "oxygen_bond_angstrom": 2.269, "share_of_its_oxygens_on_Si": 0.52, "share_of_its_oxygens_on_Hf": 0.64}}, "Si_O_Si_bridges": 40, "oxygens_on_one_Si": 17, "O_O_bonds": 0}, "structure_from_the_learned_potentials": {"cell_angstrom": [10.5, 10.5, 29.0], "elements": "Si Si O O O Si O Si Si O O Si O O Si O O O O O O Si O O Si Si Si Si O O O Si O O O O Si O Si O O O O O Si O O O Si O O Si O Si O O Si O O O Si O Si O O O O O Si O Si O Hf O Hf O O O O O O O O O Hf Hf Hf Hf O O O O O O O Hf Hf Hf O O O O O Hf Hf O O O O Hf O Hf O O O Hf O Hf Hf O Hf O O Hf O O O O Hf Hf Hf O Hf O O O O O Hf O Hf O O O Y Y Li Y O Y Y O O O O Li O O O Y O O", "tags": "110100111011100001001011010000100110001000000011011111000101111100111011111111111121212121222112112221222221222212122122121212212121112121111222111111111111111111", "positions_angstrom": [[8.181, 5.675, 14.383], [5.704, 7.51, 9.588], [6.332, 1.3, 5.28], [2.157, 5.325, 12.561], [5.314, 8.679, 8.488], [4.929, 1.329, 6.134], [7.462, 1.867, 13.212], [8.907, 3.643, 10.502], [9.536, 7.767, 17.023], [9.841, 3.925, 7.007], [7.601, 3.826, 11.433], [6.982, 0.325, 12.893], [1.532, 3.289, 11.412], [1.359, 10.039, 5.527], [8.41, 9.022, 7.474], [3.289, 8.158, 5.707], [5.456, 6.79, 6.503], [10.04, 4.734, 10.824], [3.045, 9.826, 7.72], [9.927, 9.384, 7.045], [4.505, 6.49, 10.099], [8.284, 3.799, 7.469], [2.804, 0.684, 12.373], [9.605, 2.191, 10.845], [10.483, 0.13, 6.172], [9.912, 7.418, 12.403], [7.74, 1.018, 6.054], [6.879, 6.454, 7.198], [4.402, 2.863, 6.214], [0.426, 1.409, 7.042], [1.402, 0.757, 10.282], [3.821, 6.833, 6.486], [3.861, 0.31, 5.444], [3.864, 8.721, 14.006], [5.323, 3.462, 12.329], [8.003, 7.577, 6.869], [0.567, 2.962, 7.433], [3.082, 6.84, 7.964], [0.717, 2.207, 10.471], [7.867, 2.301, 7.041], [8.279, 9.181, 9.066], [9.19, 0.723, 5.301], [6.716, 6.516, 8.817], [3.444, 5.372, 5.86], [4.472, 10.071, 8.493], [1.948, 3.514, 6.859], [2.365, 8.853, 11.13], [4.021, 0.058, 9.976], [2.856, 9.693, 6.089], [0.59, 6.738, 11.48], [5.399, 0.434, 12.857], [3.366, 5.779, 9.14], [6.506, 8.174, 10.801], [2.785, 5.388, 15.906], [8.104, 3.951, 9.061], [0.556, 2.949, 9.052], [3.469, 4.04, 6.809], [0.346, 8.326, 13.371], [7.447, 10.14, 6.836], [8.933, 6.354, 13.096], [6.865, 3.317, 12.82], [2.213, 10.166, 15.408], [1.128, 5.055, 11.269], [9.19, 5.125, 15.468], [3.98, 4.497, 8.314], [5.157, 0.792, 7.667], [2.027, 5.436, 9.91], [7.581, 10.469, 11.387], [2.685, 10.427, 10.963], [7.414, 4.981, 6.773], [7.875, 9.078, 10.651], [9.127, 8.344, 11.337], [7.502, 3.584, 18.921], [10.389, 9.116, 17.417], [7.222, 10.44, 20.019], [0.058, 6.601, 17.339], [3.14, 9.319, 17.903], [8.835, 5.204, 18.796], [8.006, 7.7, 17.622], [7.315, 1.475, 18.62], [2.447, 6.98, 15.528], [9.3, 2.805, 20.057], [2.332, 9.537, 23.711], [6.389, 8.435, 19.998], [2.33, 2.853, 22.186], [0.701, 2.192, 19.638], [5.83, 8.102, 22.191], [7.687, 6.854, 19.469], [4.081, 6.699, 21.705], [6.312, 5.474, 18.749], [9.332, 9.533, 23.716], [7.58, 9.221, 21.899], [2.33, 1.477, 23.658], [0.512, 0.901, 18.111], [5.875, 3.082, 20.092], [4.083, 0.188, 23.283], [3.58, 8.619, 16.141], [9.066, 1.045, 17.434], [2.331, 6.727, 23.661], [0.581, 9.22, 21.896], [0.584, 6.7, 21.704], [7.46, 9.697, 13.948], [0.58, 3.97, 21.893], [5.831, 2.854, 22.186], [7.582, 0.186, 23.284], [2.328, 4.286, 23.712], [7.579, 6.701, 21.705], [2.407, 3.056, 20.149], [4.08, 1.45, 21.702], [7.581, 5.437, 23.284], [0.583, 1.449, 21.7], [9.331, 2.853, 22.185], [0.959, 3.441, 18.045], [5.832, 4.282, 23.715], [9.116, 10.461, 19.453], [4.08, 5.437, 23.286], [7.582, 1.449, 21.701], [3.857, 0.28, 14.069], [0.582, 5.436, 23.283], [9.331, 6.724, 23.659], [0.432, 9.361, 19.409], [4.081, 3.971, 21.898], [3.258, 2.098, 14.732], [9.331, 8.103, 22.19], [6.001, 3.288, 17.305], [4.084, 9.223, 21.894], [9.331, 1.473, 23.654], [4.002, 4.997, 14.84], [2.332, 8.103, 22.189], [3.504, 9.888, 19.719], [0.582, 0.188, 23.282], [3.708, 1.97, 17.761], [5.538, 1.242, 17.403], [2.186, 8.355, 20.092], [5.83, 9.531, 23.72], [5.341, 0.164, 19.148], [9.332, 4.284, 23.713], [8.791, 3.037, 17.315], [7.034, 8.723, 15.694], [5.009, 10.421, 15.859], [10.124, 4.652, 17.18], [5.832, 1.471, 23.653], [7.582, 3.971, 21.896], [5.828, 6.722, 23.661], [5.705, 5.461, 16.466], [0.122, 9.762, 15.074], [1.073, 8.006, 10.132], [1.836, 2.003, 16.463], [3.607, 5.301, 17.335], [3.337, 3.58, 13.23], [4.105, 3.834, 19.059], [7.231, 4.396, 13.95], [7.055, 6.655, 15.014], [1.855, 0.352, 19.962], [9.11, 8.192, 15.502], [5.922, 4.082, 10.523], [5.354, 7.773, 16.479], [1.532, 4.373, 15.768], [9.411, 7.995, 20.047], [2.4, 7.51, 13.03], [7.557, 10.373, 16.721], [10.17, 1.207, 15.693]]}, "structure_after_r2SCAN": {"cell_angstrom": [10.5, 10.5, 29.0], "elements": "Si Si O O O Si O Si Si O O Si O O Si O O O O O O Si O O Si Si Si Si O O O Si O O O O Si O Si O O O O O Si O O O Si O O Si O Si O O Si O O O Si O Si O O O O O Si O Si O Hf O Hf O O O O O O O O O Hf Hf Hf Hf O O O O O O O Hf Hf Hf O O O O O Hf Hf O O O O Hf O Hf O O O Hf O Hf Hf O Hf O O Hf O O O O Hf Hf Hf O Hf O O O O O Hf O Hf O O O Y Y Li Y O Y Y O O O O Li O O O Y O O", "tags": "110100111011100001001011010000100110001000000011011111000101111100111011111111111121212121222112112221222221222212122122121212212121112121111222111111111111111111", "positions_angstrom": [[8.135, 5.732, 14.368], [5.709, 7.514, 9.594], [6.332, 1.3, 5.28], [2.136, 5.36, 12.561], [5.314, 8.679, 8.488], [4.929, 1.329, 6.134], [7.432, 1.898, 13.209], [8.892, 3.669, 10.512], [9.469, 7.814, 17.002], [9.841, 3.925, 7.007], [7.581, 3.854, 11.43], [6.962, 0.354, 12.88], [1.506, 3.327, 11.413], [1.359, 10.039, 5.527], [8.41, 9.022, 7.474], [3.289, 8.158, 5.707], [5.456, 6.79, 6.503], [10.023, 4.77, 10.807], [3.045, 9.826, 7.72], [9.927, 9.384, 7.045], [4.506, 6.496, 10.093], [8.284, 3.799, 7.469], [2.836, 0.813, 12.352], [9.594, 2.221, 10.853], [10.483, 0.13, 6.172], [9.89, 7.452, 12.41], [7.74, 1.018, 6.054], [6.879, 6.454, 7.198], [4.402, 2.863, 6.214], [0.426, 1.409, 7.042], [1.394, 0.783, 10.295], [3.821, 6.833, 6.486], [3.861, 0.31, 5.444], [3.835, 8.778, 14.015], [5.304, 3.496, 12.334], [8.003, 7.577, 6.869], [0.567, 2.962, 7.433], [3.082, 6.84, 7.964], [0.706, 2.231, 10.485], [7.867, 2.301, 7.041], [8.279, 9.181, 9.066], [9.19, 0.723, 5.301], [6.716, 6.516, 8.817], [3.444, 5.372, 5.86], [4.472, 10.071, 8.493], [1.948, 3.514, 6.859], [2.37, 8.919, 11.196], [4.014, 0.072, 9.964], [2.856, 9.693, 6.089], [0.565, 6.771, 11.476], [5.382, 0.439, 12.846], [3.36, 5.783, 9.144], [6.513, 8.177, 10.804], [2.73, 5.448, 15.878], [8.104, 3.951, 9.061], [0.556, 2.949, 9.052], [3.469, 4.04, 6.809], [0.32, 8.352, 13.38], [7.447, 10.14, 6.836], [8.881, 6.392, 13.062], [6.845, 3.351, 12.822], [2.158, 10.217, 15.369], [1.11, 5.089, 11.275], [9.17, 5.193, 15.431], [3.98, 4.497, 8.314], [5.157, 0.792, 7.667], [2.025, 5.444, 9.911], [7.556, 10.505, 11.362], [2.694, 10.485, 10.987], [7.414, 4.981, 6.773], [7.869, 9.105, 10.655], [9.13, 8.396, 11.337], [7.414, 3.646, 18.904], [10.311, 9.168, 17.397], [7.143, 10.513, 19.982], [-0.01, 6.655, 17.341], [3.077, 9.433, 17.886], [8.73, 5.277, 18.769], [7.929, 7.74, 17.577], [7.214, 1.54, 18.568], [2.389, 7.042, 15.511], [9.185, 2.877, 20.009], [2.214, 9.615, 23.67], [6.296, 8.508, 19.944], [2.212, 2.931, 22.144], [0.599, 2.246, 19.606], [5.712, 8.18, 22.15], [7.574, 6.927, 19.446], [3.962, 6.777, 21.664], [6.203, 5.547, 18.747], [9.214, 9.611, 23.674], [7.462, 9.299, 21.857], [2.212, 1.555, 23.617], [0.437, 0.97, 18.062], [5.759, 3.14, 20.044], [3.964, 0.266, 23.242], [3.526, 8.687, 16.155], [8.99, 1.128, 17.395], [2.213, 6.805, 23.619], [0.463, 9.298, 21.854], [0.466, 6.778, 21.663], [7.473, 9.739, 13.925], [0.462, 4.048, 21.851], [5.713, 2.932, 22.144], [7.464, 0.264, 23.243], [2.21, 4.364, 23.671], [7.461, 6.779, 21.664], [2.283, 3.143, 20.113], [3.962, 1.528, 21.66], [7.463, 5.515, 23.243], [0.465, 1.527, 21.658], [9.213, 2.931, 22.144], [0.862, 3.491, 17.998], [5.714, 4.36, 23.673], [9.039, 10.563, 19.424], [3.962, 5.515, 23.245], [7.464, 1.527, 21.66], [3.835, 0.33, 14.077], [0.464, 5.514, 23.242], [9.213, 6.802, 23.617], [0.343, 9.415, 19.391], [3.963, 4.049, 21.856], [3.261, 2.148, 14.76], [9.213, 8.181, 22.148], [5.911, 3.368, 17.257], [3.966, 9.301, 21.853], [9.213, 1.551, 23.613], [3.956, 5.078, 14.814], [2.214, 8.181, 22.147], [3.412, 9.998, 19.718], [0.464, 0.266, 23.24], [3.605, 2.049, 17.792], [5.415, 1.349, 17.408], [2.091, 8.444, 20.041], [5.712, 9.609, 23.678], [5.255, 0.241, 19.137], [9.214, 4.362, 23.671], [8.683, 3.12, 17.277], [6.984, 8.768, 15.687], [4.962, 10.485, 15.858], [10.032, 4.712, 17.182], [5.714, 1.549, 23.611], [7.464, 4.049, 21.854], [5.71, 6.8, 23.619], [5.644, 5.528, 16.487], [0.055, 9.811, 15.077], [1.044, 8.112, 10.229], [1.761, 2.066, 16.442], [3.534, 5.371, 17.31], [3.313, 3.618, 13.255], [3.99, 3.958, 19.092], [7.216, 4.433, 13.937], [6.994, 6.698, 14.985], [1.747, 0.427, 19.952], [9.066, 8.208, 15.47], [5.889, 4.148, 10.598], [5.297, 7.84, 16.468], [1.498, 4.417, 15.721], [9.297, 8.081, 20.003], [2.38, 7.534, 13.098], [7.546, 10.39, 16.696], [10.105, 1.268, 15.66]]}, "run_times": ["melt and quench of 2 cells with the learned potential PET-MAD, 64 runs (162 atoms): 1,920 to 5,790 s each on 4 vCPUs (AMD EPYC, Intel Xeon).", "r²SCAN relaxation, 128 runs (162 atoms): 92 to 1,271 s each on 16 vCPUs (AMD EPYC, Intel Xeon).", "HSE06 single point, 4 runs (162 atoms): 438 to 804 s each on 16 vCPUs (AMD EPYC, Intel Xeon)."]}